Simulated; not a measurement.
{"formula": "RhSbP", "space_group": "P2_1/c", "property": "point defect", "of": {"defect": "Se on P's site"}, "method": {"name": "r²SCAN supercell at one k-point, searched from several starting structures in PBEsol, corrected for its size, and set against HSE06's band edges", "program": "VASP 6.6.1, with our DFT code for the band edges and the permittivity, and pydefect 0.10.1 for the correction"}, "notes": ["Charges from +1 to −1 were calculated, in a supercell of 72 atoms whose images lie 11.5 Å apart. There, at one mean-value k-point, away from Γ, VASP relaxed ten defect structures with PBEsol, and then, with r²SCAN, the best at each charge that the defect held. A relaxation stops, often at its first step in the second functional, once it is predicted to gain under 4 meV more in the first or 8 meV in the second, and that gain is counted. One that runs out of steps may have up to 50 meV left. The size correction (after Kumagai and Oba) uses a static permittivity of 30 to 32 by axis.", "Only the nearest neighbours are listed, so longer bonds may be left out."], "caution": "Some of these results are doubtful; see the notes after them.", "structure": {"cell": {"a": 6.239, "b": 6.199, "c": 6.256, "beta": 113.52}, "sites": [["Rh", "4e", 0.2058, 0.0158, 0.2032], ["Sb", "4e", 0.3421, 0.6237, 0.1402], ["P", "4e", 0.1488, 0.1364, 0.8273]], "relaxed_in": "r²SCAN", "starting_structure": "a calculated one from the Alexandria database"}, "values": {"host_band_gap_eV": 0.73, "stable_charges": [1, 0], "further_charges_may_be_stable": true, "transition_levels": [{"charges": "+1/0", "above_valence_band_eV": 0.61, "below_conduction_band_eV": 0.12}], "formation_energy_with_fermi_level_at_valence_band_top_eV": {"+1": 0.09, "0": 0.69}, "formation_energy_with_fermi_level_in_mid_gap_eV": 0.45, "growth_for_these_energies": {"favours_the_defect": "most", "chemical_potentials_from_elements_at_0_K_eV": {"Se": -0.65, "P": -0.61}, "in_equilibrium_with": ["solid RhSbSe from the Materials Project"]}, "unpaired_electrons": {"+1": 0, "0": 1}}, "ground_state": {"method": "r²SCAN", "program": "our DFT code", "energy_above_hull_meV_per_atom": 0, "magnetic_order": "none"}, "notes_on_the_results": {"notes": ["Aligned by the mean electrostatic potential, HSE06's valence-band top lies 0.20 eV below r²SCAN's, and its conduction-band bottom 0.03 eV below r²SCAN's, whose gap is 0.56 eV with the supercell's settings. These values leave out spin–orbit coupling, which narrows the ground state's gap by 0.04 eV. Unless it is said below, a deep level stays put while those edges move, so its depth changes by that edge's shift.", "At a charge of 0 the electron has a wide orbital made of the band's own states, so that electron's energy is counted from the conduction-band bottom, and moves with it from r²SCAN to HSE06.", "At a charge of +1, it has 3 Rh at 2.42 to 2.45 Å and 1 Sb at 2.64 Å, where P had 3 Rh at 2.35 Å and 1 Sb at 2.56 Å. At a charge of 0, with one unpaired electron and 43% of the atoms' spin on three Rh and one Se, it has 3 Rh at 2.46 Å and 1 Sb at 2.63 Å, where P had 3 Rh at 2.35 Å and 1 Sb at 2.56 Å.", "This method has missed carriers that trap themselves on low-spin Co in its oxides, so it may miss one on Rh here, and a level near a band edge may in truth be deeper. At a charge of −1 the extra electrons spread widely from each of the search's usual starting structures that settled in PBEsol, whose conduction band lies too low. So four distorted starting structures were relaxed again at a k-point where that band lies 0.22 eV higher. None gave a settled structure with those electrons localised in the gap. A DX centre isn't ruled out.", "These further numbers aren't settled. A state at a charge of −1 isn't counted, since a carrier is too loosely held for this method to be trusted on its energy. If it is counted, then by r²SCAN's own states, at +1, 0 and −1, (0/−1) lies 0.07 eV below the conduction-band bottom. A carrier in a wide orbital is counted from its band edge there, and moves with it from r²SCAN to HSE06. The energy of so spread an electron depends on the cell. At its one k-point, the perfect crystal's lowest empty level lies 0.08 eV above the conduction-band bottom.", "The remaining notes are on the crystal's structure and ground state.", "Without spin–orbit coupling, a narrow gap in r²SCAN of a compound of Sb, Te, Hg or Tl can be too wide as well as too narrow."], "on_the_method": {"known_error": "Twenty donors' levels were 0.15 eV from measured ones on average, but the seven deeper than 0.1 eV were 0.4 off and the worst 1.4; formation energies were 0.5 eV off for Schottky and Frenkel pairs, nearly all in halides, and a like calculation of neutral oxygen vacancies was 0.8 eV off."}}, "run_times": {"this_property": ["Our DFT code, r²SCAN single point (12 atoms, 48 k-points): 12 s on 4 vCPUs (AMD EPYC).", "Our DFT code, HSE06 single point with band energies (12 atoms, 72 k-points, bands at 8 k-points): 3.5 min on 16 vCPUs (AMD EPYC).", "Our DFT code, r²SCAN single point with band energies (12 atoms, 96 k-points, bands at 4 k-points): 10 s on 4 vCPUs (AMD EPYC).", "Our DFT code, r²SCAN DFPT Γ-point phonons, permittivity and Born charges with their ground state (12 atoms, 180 k-points, 900-point k-mesh for the density and further k-points of its own for the field's response): 3.4 min on 16 vCPUs (AMD EPYC).", "pydefect, finite-size charge corrections, 10 runs: 2 to 3 s each on 4 vCPUs (AMD EPYC), summing to 22 s.", "Its runs, timed or not, include those on the perfect crystal, and any on an element, but not those behind its hull of competing phases."]}}